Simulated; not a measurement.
{"series": "MoO2Cl2* → MoO2Cl* + Cl* on tetragonal MoSi₂(112)", "what_changes": "the layer that covers the face", "about": "These values are gathered from the members' own records, and the series may have further members that aren't given here. A pair of members is compared in the methods that have both. The methods disagree on it if two put it in opposite orders, each by more than any stated margin, and it's otherwise too close to tell if one is within that margin. Signs are counted likewise. A percentage is null where the mean size is within the margin. Agreement between methods doesn't show that they're right.", "quantities": [{"quantity": "the top above the free molecule, in eV", "methods_and_checks": ["Plane-wave PAW DFT. rev-vdW-DF2 made the structures and vibrations, from starts that learned potentials proposed, and r²SCAN+rVV10, optB88-vdW and RPBE are single points on those structures. optB88-vdW is close kin to rev-vdW-DF2, so their agreement shows little. RPBE has no dispersion, so it binds large fragments too weakly, to the slab and to each other. A star marks what is adsorbed. Energies are electronic, with no zero-point energy unless they say so. PET-MAD ran with D3 dispersion. A covered cell keeps its whole layer, and no barrier to getting through that is counted. Against 15 barriers of small molecules on Ru, Rh, Ir and NiAl, derived from measurements (three are those of functionals that match molecular beams, one of them RPBE), the mean absolute error was 0.41 eV (46% of the mean size) in rev-vdW-DF2, 0.50 (55%) in r²SCAN+rVV10, 0.35 (39%) in optB88-vdW and 0.16 (18%) in RPBE. On average rev-vdW-DF2 put the 7 from the gas 0.56 eV (77%) too low, the 5 splittings on the surface 0.29 eV (31%) too low and the 3 recombinations 0.28 eV (22%) too high. In rev-vdW-DF2, 29 differences between them of over 0.2 eV (0.87 on average) were 58% off, and 86% had the right sign. So rev-vdW-DF2 missed our pass mark (0.2 eV and 25%, with differences under 50% off and 85% right in sign). RPBE met it. Trends between faces are barely tested. No measured case had a halogen, a precursor or a large ligand, or was on Mo or a silicide. That check is of clean faces. Among spectators only two values were checked, water's binding among O on Ru and CO's barrier to burning among O on Rh (with 0.44 of a layer, against the measured 0.5), and the mean absolute error was 0.18 eV (20% of the mean size) in rev-vdW-DF2, 0.33 (37%) in r²SCAN+rVV10, 0.18 (21%) in optB88-vdW and 0.27 (30%) in RPBE. These are too few for a pass."], "members": [{"member": "none", "rev-vdW-DF2": -2.78, "r²SCAN+rVV10": -3.27, "optB88-vdW": -2.8, "RPBE": -1.2}, {"member": "N(CH3)2*, 5 in the cell, or 4.0 a nm²", "note": "Its own record lists doubts.", "rev-vdW-DF2": -2.46, "r²SCAN+rVV10": -3.01, "optB88-vdW": -2.67, "RPBE": 0.08}, {"member": "Cl*, 6 in the cell, or 4.8 a nm²", "note": "On the lowest proposed path DFT found no saddle, and its start relaxed straight to the products. Its own record lists doubts. ", "rev-vdW-DF2": -2.19, "r²SCAN+rVV10": -2.72, "optB88-vdW": -2.33, "RPBE": 0.2}, {"member": "I*, 7 in the cell, or 5.6 a nm²", "note": "On the lowest proposed path DFT couldn't converge this step's saddle, so the barrier is only an estimate, which may be too high or too low. Its own record lists doubts. ", "rev-vdW-DF2": -1.18, "r²SCAN+rVV10": -1.58, "optB88-vdW": -1.18, "RPBE": 1.53}, {"member": "CH3*, 8 in the cell, or 6.5 a nm²", "note": "Its own record lists doubts. ", "rev-vdW-DF2": -2.28, "r²SCAN+rVV10": -2.81, "optB88-vdW": -2.52, "RPBE": 0.13}, {"member": "H*, 9 in the cell, or 7.3 a nm²", "note": "Its own record lists doubts. ", "rev-vdW-DF2": -2.72, "r²SCAN+rVV10": -3.24, "optB88-vdW": -2.76, "RPBE": -0.84}, {"member": "O*, 9 in the cell, or 7.3 a nm²", "note": "Its own record lists doubts. ", "r²SCAN+rVV10": -3.81, "optB88-vdW": -3.33, "RPBE": -1.32}, {"member": "Cl*, 10 in the cell, or 8.1 a nm²", "note": "In DFT a rough band between a minimum of the reactants and one of the products showed no saddle above both, so the top is the highest minimum on it. Its own record lists doubts. ", "r²SCAN+rVV10": -0.81, "optB88-vdW": -0.71, "RPBE": 2.21}, {"member": "O*, 15 in the cell, or 12.1 a nm²", "note": "Its own record lists doubts. ", "rev-vdW-DF2": 1.15, "r²SCAN+rVV10": 0.31, "optB88-vdW": 1.18, "RPBE": 2.74}, {"member": "Si*, 21 in the cell, or 16.9 a nm²", "note": "Its own record lists doubts. ", "rev-vdW-DF2": -1.97, "r²SCAN+rVV10": -2.42, "optB88-vdW": -2.16, "RPBE": -0.68}, {"member": "Mo*, 24 in the cell, or 19.4 a nm²", "note": "On the lowest proposed path DFT couldn't converge this step's saddle, so the barrier is only an estimate, which may be too high or too low. Its own record lists doubts. ", "r²SCAN+rVV10": -8.8, "optB88-vdW": -7.97, "RPBE": -6.16}]}]}